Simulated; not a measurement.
{"formula": "YScAu4", "space_group": "P4/mmm", "property": "plasma frequency and Fermi velocity", "method": {"name": "r²SCAN", "program": "The DFT code and BoltzTraP2 26.3.1", "known_error": "In our tests on 28 metals, its plasma frequencies missed the measured ones by 13% in the median and were mostly too high, most of all in the magnets Fe and FeSn, at 1.7 and 2.6 times the measured."}, "notes": ["BoltzTraP2 interpolated the bands from 400 irreducible k-points. The sums over the Fermi surface are at 300 K, without spin–orbit coupling. The plasma frequency is Drude's, unscreened. All electrons are taken to have one mean free path λ, which isn't calculated. Correlations that make electrons heavier are left out."], "structure": {"cell": {"a": 3.634, "c": 8.902}, "sites": [["Y", "1a", 0, 0, 0], ["Sc", "1d", 0.5, 0.5, 0.5], ["Au", "2g", 0, 0, 0.342], ["Au", "2h", 0.5, 0.5, 0.1737]], "relaxed_in": "r²SCAN", "starting_structure": "a calculated one from the Open Quantum Materials Database"}, "values": {"plasma_frequency_eV": 4.43, "rms_fermi_velocity_1e5_m_per_s": 6.52, "resistivity_times_mean_free_path_1e-16_ohm_m2": 17.2, "lowest_plasma_frequency_eV": 4.2, "highest_plasma_frequency_eV": 4.54, "resistivity_times_mean_free_path_along_best_axis_1e-16_ohm_m2": 16.6, "resistivity_times_mean_free_path_along_worst_axis_1e-16_ohm_m2": 18.5}, "ground_state": {"method": "r²SCAN", "program": "dft", "energy_above_hull_meV_per_atom": 16, "magnetic_order": "none"}, "notes_on_the_results": {"notes": ["The plasma frequency is 4.54 eV in the ab plane and 4.20 along c, with a root mean square of 4.43. On their own k-mesh, these sums have 0.35 states per eV and atom at the Fermi level.", "The resistivity times λ is 16.6 × 10⁻¹⁶ Ω m² in the ab plane and 18.5 along c, with a harmonic mean of 17.2."]}, "run_times": {"this_property": ["r²SCAN single point with band energies, 2 runs (6 atoms, 384 k-points): 8 s (bands at 165 k-points) and 12 s (bands at 72 k-points) on 4 vCPUs (AMD EPYC).", "r²SCAN single point with band energies, 3 runs (6 atoms, 384 k-points): from 7 s (bands at 400 k-points) to 9 s (bands at 320 k-points) on 16 vCPUs (AMD EPYC), summing to 24 s.", "BoltzTraP2, band interpolation and Boltzmann transport, 3 runs (6 atoms, 4 bands): from 6 s (72 irreducible k-points) to 6 s (400 irreducible k-points) on 4 vCPUs (AMD EPYC), summing to 18 s.", "Together these used 8.9 vCPU-minutes."]}}